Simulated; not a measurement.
{"formula": "RbCuScS3", "space_group": "Cmcm", "property": "relaxed structure and formation energy", "method": {"name": "r²SCAN", "program": "dft", "known_error": "On compounds other than oxides and halides in our tests, it missed measured formation enthalpies by 0.06 eV per atom and volumes by 1.6% on average. Its competing phases and elements may have used any of our builds. Put on one zero, their energies agreed within 0.13 meV per atom in nine of ten, but about one magnetic run in fifty ended in another state."}, "notes": ["A learned potential took the relaxation's first steps, and DFT finished it. No distortion of lower symmetry was looked for, except any that an order of spins or orbitals brings, so the crystal may be unstable against one.", "The hull is built from a list of measured and predicted phases of these elements, in the same method. Most of those were relaxed by a learned potential and then loosely by DFT, which in a few left the potential's cell as it was.", "In our tests the cohesive energies of 22 transition metals missed by 0.4 eV per atom on average, and a compound carries its elements' errors in proportion.", "The states at the Fermi level are averaged over about 0.1 eV.", "A label such as S1 counts that element's sites, in the structure's order.", "The formation energy is relative to bcc Rb, fcc Cu, hcp Sc (ferromagnetic in r²SCAN, unlike the real metal; the moments lower that metal by about 40 meV per Sc atom) and orthorhombic S₈.", "Our list of phases has no other structure of this formula, so none was compared.", "r²SCAN can give a metal moments that are too large, or that the real one lacks, and can choose the wrong order."], "values": {"formation_energy_eV_per_atom": -1.408, "energy_above_hull_meV_per_atom": 29, "cohesive_energy_eV_per_atom": 4.33, "band_gap_eV": 0.0, "states_at_fermi_level_per_eV_per_atom": 0.5, "unenhanced_sommerfeld_coefficient_mJ_per_K2_per_mol_of_atoms": 1.18, "density_g_per_cm3": 3.5, "volume_Å3_per_atom": 22.96, "magnetic_order": "antiferromagnetic", "kind_of_order_is_decided_in_this_method": true, "net_moment_μB_per_formula_unit": 0.0, "dimensions_of_bonding": 3, "is_polar": false, "nearest_neighbours_Å": {"Cu–S": 2.26, "Sc–S": 2.59, "Rb–S": 3.38}, "neighbours": {"Rb": "8 S (2 at 3.38, 4 at 3.44 and 2 at 3.53 Å)", "Cu": "4 S (2 at 2.26 and 2 at 2.29 Å) and 4 Sc at 3.20 Å [CuS₄ tetrahedron, angles 106 to 122°]", "Sc": "6 S (4 at 2.59 and 2 at 2.60 Å) and 4 Cu at 3.20 Å [ScS₆ octahedron, angles 86 to 94°]", "S1": "2 Cu at 2.29 Å (112° apart), 2 Sc at 2.60 Å and 2 Rb at 3.38 Å", "S2": "1 Cu at 2.26 Å, 2 Sc at 2.59 Å and 3 Rb (2 at 3.44 and 1 at 3.53 Å)"}, "shortest_distances_of_other_pairs_Å": {"Rb–Cu": 3.69, "Rb–Rb": 3.78, "Cu–Cu": 3.78, "Sc–Sc": 3.78}, "lowest_mixture_of_other_formulas": [{"formula": "RbCu3S3", "space_group": "Pm-3n", "share_of_atoms": 0.389, "formation_energy_eV_per_atom": -0.599, "structure_is_from": "Alexandria"}, {"formula": "RbSc3S5", "space_group": "Pnma", "share_of_atoms": 0.312, "formation_energy_eV_per_atom": -2.147, "structure_is_by_analogy": true}, {"formula": "RbScS2", "space_group": "R-3m", "share_of_atoms": 0.25, "formation_energy_eV_per_atom": -1.994}, {"formula": "Rb2S5", "space_group": "P2_12_12_1", "share_of_atoms": 0.049, "formation_energy_eV_per_atom": -0.722, "structure_is_from": "the Materials Project"}], "energy_above_that_mixture_meV_per_atom": 29}, "structure": {"cell": {"a": 3.78, "b": 14.508, "c": 10.047}, "sites": [["Rb", "4c", 0, 0.2595, 0.25], ["Cu", "4c", 0, 0.5411, 0.25], ["Sc", "4a", 0, 0, 0], ["S", "4c", 0, 0.9524, 0.25], ["S", "8f", 0, 0.3835, 0.5528]], "relaxed_in": "r²SCAN", "before_relaxation": {"source": "a calculated one from the Alexandria database", "space_group": "Cmcm", "cell": {"a": 3.763, "b": 14.871, "c": 9.976}, "sites": [["Rb", "4c", 0, 0.2566, 0.25], ["Cu", "4c", 0, 0.5347, 0.25], ["Sc", "4a", 0, 0, 0], ["S", "4c", 0, 0.945, 0.25], ["S", "8f", 0, 0.3854, 0.555]]}}, "notes_on_the_results": {"notes": ["Through its 4 S, Cu shares edges with 4 Sc, and corners with 2 Cu (Cu–S–Cu 112°). Through its 6 S, Sc shares edges with 4 Cu and 2 Sc, and corners with 2 Sc (Sc–S–Sc 149°). That count leaves out Rb."]}, "run_times": {"relaxation_and_ground_state": ["The learned potential PET-MAD, first guess at the structure, which DFT may not use (12 atoms): 13 s on 4 vCPUs (AMD EPYC).", "r²SCAN single point, 6 runs (12 atoms): from 18 s (120 k-points, light settings) to 48 s (120 k-points, spin-polarised, light settings) on 4 vCPUs (Intel Xeon), summing to 3.0 min.", "r²SCAN single point, 11 runs (spin-polarised): from 9 s (12 atoms, 180 k-points, light settings) to 58 s (24 atoms, 72 k-points, light settings) on 16 vCPUs (Intel Xeon), summing to 5.6 min.", "r²SCAN relaxation (12 atoms, 144 k-points, spin-polarised, 6 steps): 25 s on 16 vCPUs (Intel Xeon).", "r²SCAN single point with band energies (24 atoms, 216 k-points, bands at 114 k-points, spin-polarised): 2.3 min on 16 vCPUs (Intel Xeon).", "Together these used 2.4 vCPU-hours."]}}